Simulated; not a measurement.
{"formula": "BaY2PdO5", "space_group": "P4/mbm", "property": "spin–orbit splittings at the band edges", "method": {"name": "r²SCAN with spin–orbit coupling", "program": "dft", "known_error": "In our tests on 11 semiconductors with no atom heavier than tellurium, r²SCAN's split-off energies were typically 5% under the measured ones (in Carrier and Wei, arXiv:cond-mat/0403409), while its gaps are usually too narrow, and its spin splittings have had only one test against measurement (Sakano et al., arXiv:1205.3005)."}, "notes": ["The bands, and so the gap, were made self-consistent with spin–orbit coupling, with no atom moved.", "The crystal has an inversion, which with time reversal keeps every level twofold, so no band's spins are split.", "Coordinates of k are in the reciprocal axes of the conventional cell.", "The remaining notes are on the crystal's structure and ground state.", "In our tests on compounds of Rh, Ir, Pd, Pt or Au with oxygen or a halogen, the gap in r²SCAN was typically 30 to 50% narrower than HSE06's, which may itself be too wide."], "values": {"r²SCAN_gap_without_the_coupling_eV": 2.52, "r²SCAN_gap_with_the_coupling_eV": 2.51, "valence_top_at": "Z", "conduction_bottom_at": "near k = (0.28, 0.28, 0.5)", "valence_spin_splitting_meV": 0, "valence_spin_splitting_coefficient_α_eV_Å": 0, "conduction_spin_splitting_meV": 0, "conduction_spin_splitting_coefficient_α_eV_Å": 0}, "structure": {"cell": {"a": 6.526, "c": 5.86}, "sites": [["Ba", "2a", 0, 0, 0], ["Y", "4h", 0.1736, 0.6736, 0.5], ["Pd", "2d", 0, 0.5, 0], ["O", "2b", 0, 0, 0.5], ["O", "8k", 0.3593, 0.8593, 0.2587]], "relaxed_in": "r²SCAN", "starting_structure": "a measured one from the Crystallography Open Database"}, "ground_state": {"method": "r²SCAN", "program": "dft", "energy_above_hull_meV_per_atom": 0, "magnetic_order": "none"}, "notes_on_the_results": {"notes": ["Without the coupling, neither edge is a threefold level that lies clear of the other bands, so no split-off energy is given."]}, "run_times": {"this_property": ["r²SCAN+SOC single point with band energies (18 atoms, 36 k-points, with a search for the band edges): 2.4 min on 16 vCPUs (AMD EPYC)."]}}